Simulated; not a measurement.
{"series": "Permittivity and gap: anatase TiO₂ with 2 M for Ti and 1 W for Ti in 16 formula units, in the lowest arrangement found, stress-free", "what_changes": "M", "about": "These values are gathered from the members' own records, and the series may have further members that aren't given here. A pair of members is compared in the methods that have both. The methods disagree on it if two put it in opposite orders, each by more than any stated margin, and it's otherwise too close to tell if one is within that margin. Signs are counted likewise. A percentage is null where the mean size is within the margin. Agreement between methods doesn't show that they're right.", "quantities": [{"quantity": "1000 over the mean static permittivity", "methods_and_checks": ["DFT in VASP at 0 K, in small ordered cells, from structures that the learned potential PET-MAD proposed. Each functional has its own relaxations. A ferroelectric cell's permittivity is that of one frozen domain. So a dopant or strain that makes it more polar can lower it here, and yet raise it at room temperature, by bringing the Curie point nearer. No such permittivity has a check against measurements. Of the checks against measurements that bear on such cells, r²SCAN+rVV10 passed 1 and missed 3, as the members' records say. It missed the check of changes with doping and alloying. A doped cell is one arrangement in one shape of cell, either of which can decide the sign of a change."], "agreement": {"margin": 0.4, "all methods": {"on_each_pair's_order": {"agree": 7, "disagree": 3}}}}, {"quantity": "the permittivity between fields of ±1 MV/cm along the most polarisable axis", "methods_and_checks": ["DFT in VASP at 0 K, in small ordered cells, from structures that the learned potential PET-MAD proposed. Each functional has its own relaxations. Of the checks against measurements that bear on such cells, r²SCAN+rVV10 passed none and missed 1, as the members' records say. A doped cell is one arrangement in one shape of cell, either of which can decide the sign of a change."], "agreement": {"margin": 2.1, "all methods": {"on_each_pair's_order": {"agree": 4, "disagree": 4, "too_close_to_tell": 2}}}}, {"quantity": "the gap, in eV", "methods_and_checks": ["DFT in VASP at 0 K, in small ordered cells, from structures that the learned potential PET-MAD proposed. Each functional has its own relaxations, but for the hybrids and any G₀W₀, which are on the r²SCAN+rVV10 structures. Of the checks against measurements that bear on such cells, HSE06 passed 1 and missed none, as the members' records say. A doped cell is one arrangement in one shape of cell, either of which can decide the sign of a change."], "agreement": {"margin": 0.02, "all methods": {"on_each_pair's_order": {"agree": 3, "disagree": 2, "too_close_to_tell": 5}}}}]}